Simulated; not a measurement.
{"formula": "NaInO2", "space_group": "R-3m", "property": "relaxed structure and ground state", "method": {"name": "MS2", "program": "VASP 6.6.1", "in_general": "The crystal is relaxed with density functional theory in VASP, a plane-wave PAW code, using MS2, a meta-GGA functional, with spin. DFT starts from a learned potential's guess (PET-MAD or PET-OMat) where that lies near the starting structure, and from the starting structure too where the guess goes far. A few collinear magnetic orders are tried wherever a moment survives, and the relaxation keeps the starting symmetry unless such an order lowers it. All this is at 0 K, for perfectly ordered crystals, without zero-point energy, spin–orbit coupling, a Hubbard U or long-range dispersion forces. VASP gives the energies, forces and stresses, and our own optimiser moves the atoms and the cell, with the stress corrected for the finite cutoff. In our tests, runs on one structure settled in states up to 0.17 eV per atom apart, and volumes were up to 8% too small."}, "values": {"volume_Å3_per_atom": 12.35, "density_g_per_cm3": 5.71, "formation_energy_eV_per_atom": -1.721, "band_gap_eV": 2.3, "least_direct_gap_eV": 2.38, "magnetic_order": "none"}, "structure": {"cell": {"a": 3.238, "c": 16.326}, "sites": [["Na", "3a", 0, 0, 0], ["In", "3b", 0, 0, 0.5], ["O", "6c", 0, 0, 0.2385]], "relaxed_in": "MS2", "starting_structure": "a calculated one from the Materials Project", "before_relaxation": {"space_group": "R-3m", "cell": {"a": 3.246, "c": 16.278}, "sites": [["Na", "3a", 0, 0, 0], ["In", "3b", 0, 0, 0.5], ["O", "6c", 0, 0, 0.2384]]}}, "notes_on_the_results": {"notes": ["Relaxed NaInO₂: space group R-3m, 4 atoms in the primitive cell, 12.35 Å³ per atom, 5.71 g/cm³", "Neighbours: Na has 6 O at 2.43 Å [NaO₆ octahedron, angles 84 to 96°]. In has 6 O at 2.21 Å [InO₆ octahedron, angles 86 to 94°]. O has 3 In at 2.21 Å and 3 Na at 2.43 Å. The shortest Na–Na distance is 3.24 Å, In–In 3.24 Å and Na–In 3.30 Å.", "Formation energy: −1.721 eV per atom, from bcc Na (space group Im-3m), tetragonal In (space group I4/mmm) and O₂ molecules.", "Magnetism: no moments survive from a start with parallel spins.", "Band gap (MS2): 2.30 eV, indirect, from the zone-boundary point k = (0, 0, 1.5) to Γ. The least direct gap is 2.38 eV, at Γ. Here k is in the reciprocal axes of the conventional cell."]}, "run_times": {"this_calculation": ["VASP, MS2 single point, 2 runs (4 atoms): 36 s (108 k-points, spin-polarised, light settings) and 98 s (500 k-points) on 4 vCPUs (Intel Xeon).", "The learned potential PET-OMat, finite-difference Hessian to precondition DFT's relaxation (4 atoms): 9 s on 4 vCPUs (AMD EPYC).", "VASP, MS2 relaxation (4 atoms, 108 k-points, 3 steps): 86 s on 4 vCPUs (Intel Xeon).", "VASP, MS2 single point with band energies (4 atoms, 196 k-points, bands at 169 k-points): 2.8 min on 4 vCPUs (Intel Xeon).", "Together these used 27 vCPU-minutes."]}}